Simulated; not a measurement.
{"formula": "CrNi3Rh2", "space_group": "C2/m", "property": "plasma frequency and Fermi velocity", "method": {"name": "r²SCAN", "program": "The DFT code and BoltzTraP2 26.3.1", "known_error": "In our tests on 28 metals, its plasma frequencies missed the measured ones by 13% in the median and were mostly too high, most of all in the magnets Fe and FeSn, at 1.7 and 2.6 times the measured."}, "notes": ["BoltzTraP2 interpolated the bands from 8426 irreducible k-points. The sums over the Fermi surface are at 300 K, without spin–orbit coupling. The plasma frequency is Drude's, unscreened. All electrons are taken to have one mean free path λ, which isn't calculated. Correlations that make electrons heavier are left out.", "These are the figures of the magnetic order that is given, and can change much with that order.", "The remaining notes are on the crystal's structure and ground state.", "r²SCAN puts the magnetic metals Cr, Fe and Co too low in energy beside many of their compounds, so one that has been made can seem unstable, most of all where that element is among its competing phases.", "r²SCAN can give a metal moments that are too large, or that the real one lacks, and can choose the wrong order."], "caution": "The crystal's structure or ground state is in some doubt; see the notes after the results.", "structure": {"cell": {"a": 9.392, "b": 2.642, "c": 12.193, "beta": 105.41}, "sites": [["Cr", "4i", 0.1424, 0, 0.2655], ["Ni", "4i", 0.1435, 0, 0.7657], ["Ni", "4i", 0.196, 0, 0.5662], ["Ni", "4i", 0.1995, 0, 0.071], ["Rh", "4i", 0.4776, 0, 0.6026], ["Rh", "4i", 0.4759, 0, 0.1]], "relaxed_in": "r²SCAN", "starting_structure": "a calculated one from the Alexandria database"}, "values": {"plasma_frequency_eV": 2.4, "rms_fermi_velocity_1e5_m_per_s": 1.47, "resistivity_times_mean_free_path_1e-16_ohm_m2": 14.5, "lowest_plasma_frequency_eV": 1.95, "highest_plasma_frequency_eV": 2.77, "resistivity_times_mean_free_path_along_best_axis_1e-16_ohm_m2": 11.2, "resistivity_times_mean_free_path_along_worst_axis_1e-16_ohm_m2": 20.6, "spin_polarisation_of_current_percent": 14}, "ground_state": {"method": "r²SCAN", "program": "dft", "energy_above_hull_meV_per_atom": 106, "magnetic_order": "ferrimagnetic"}, "notes_on_the_results": {"notes": ["The plasma frequency is 2.77 eV along b, 2.42 at 7° from a and 1.95 at 7° from the normal to the ab plane, with a root mean square of 2.40.", "The resistivity times λ is 11.2 × 10⁻¹⁶ Ω m² along b, 14.4 at 14° from a and 20.6 at 14° from the normal to the ab plane, with a harmonic mean of 14.5.", "The mean plasma frequency is 1.81 eV for the majority spin and 1.58 eV for the minority spin, which add in squares. In these sums the two spins have 0.41 and 0.83 states per eV and atom, with root-mean-square velocities of 1.93 and 1.18 × 10⁵ m/s. With one relaxation time, the current's spin polarisation is 14%, in favour of the majority spin.", "The remaining notes are on the crystal's structure and ground state.", "In its magnetic order, a distortion shifts atoms by up to 0.03 Å, which is averaged out in the structure that is given."]}, "run_times": {"this_property": ["r²SCAN single point with band energies, 79 runs (24 atoms, 320 k-points, spin-polarised): from 3.0 min (bands at 160 k-points) to 13 min (bands at 190 k-points) on 16 vCPUs (Intel Xeon), summing to 8.7 h.", "BoltzTraP2, band interpolation and Boltzmann transport, 4 runs (24 atoms, 41 bands): from 9 s (136 irreducible k-points) to 1.8 min (3,038 irreducible k-points) on 4 vCPUs (AMD EPYC), summing to 2.4 min.", "BoltzTraP2, band interpolation and Boltzmann transport (24 atoms, 41 bands, 8,426 irreducible k-points): 3.5 min on 32 vCPUs (AMD EPYC).", "Together these used 142 vCPU-hours."]}}